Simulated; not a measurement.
{"formula": "LiBiS2", "space_group": "R-3m", "property": "effective masses", "method": {"name": "r²SCAN without spin–orbit coupling or phonons, as the bare bands' conductivity masses, averaged over each edge's carriers at 300 K", "program": "Our DFT code and BoltzTraP2 26.3.1", "known_error": "Without spin–orbit coupling, masses in compounds of Tl, Pb, Bi, Po or At can be far off, and in our tests on two lead chalcogenides were about four times the measured ones or more."}, "notes": ["A carrier's mass is the harmonic mean over directions.", "The distance to the next band is the least at one k-point, among the states within 0.1 eV of the edge.", "Spin–orbit coupling on its heavy atoms can change the masses markedly.", "Coordinates of k are in the reciprocal axes of the conventional cell.", "The remaining notes are on the crystal's structure and ground state.", "Without spin–orbit coupling, the gap in r²SCAN of a compound of Pb, Bi or Po can be far wider than the real one, as it is in PbTe and Bi₂Te₃.", "With spin–orbit coupling a gap in r²SCAN is usually too narrow, so it needn't be nearer the real one than the gap without."], "structure": {"cell": {"a": 3.964, "c": 18.991}, "sites": [["Li", "3a", 0, 0, 0], ["Bi", "3b", 0, 0, 0.5], ["S", "6c", 0, 0, 0.2539]], "relaxed_in": "r²SCAN", "starting_structure": "a calculated one from the Materials Project"}, "values": {"electron_mass_mₑ": 0.33, "electron_masses_by_direction_mₑ": {"in the ab plane": 0.22, "along c": 17}, "electron_density_of_states_mass_mₑ": 0.76, "effective_density_of_conduction_states_at_300_K_per_cm3": 1.7e+19, "conduction_bottom_at": "zone-boundary point k = (0, 0, 1.5)", "distance_to_the_next_conduction_band_eV": 0.93, "hole_mass_mₑ": 1.0, "hole_masses_by_direction_mₑ": {"in the ab plane": 1.5, "along c": 0.64}, "hole_density_of_states_mass_mₑ": 1.8, "effective_density_of_valence_states_at_300_K_per_cm3": 6.2e+19, "valence_top_at": "zone-boundary point k = (0, 0, 1.5)", "distance_to_the_next_valence_band_eV": 0.96}, "ground_state": {"method": "r²SCAN", "program": "our DFT code", "energy_above_hull_meV_per_atom": 0, "magnetic_order": "none"}, "notes_on_the_results": {"notes": ["The remaining notes are on the crystal's structure and ground state.", "Only estimates put some other structures of this formula higher, so one may still be lower. They rest on stored DFT results in our DFT code's r²SCAN+rVV10 and VASP's r²SCAN+rVV10, shifted by a fit to the scale of our DFT code's r²SCAN. Only the shift depends on structures that a learned potential relaxed."]}, "run_times": {"this_property": ["Our DFT code, r²SCAN single point with band energies, 6 runs (4 atoms, 108 k-points): from 3 s (bands at 1 k-point) to 11 s (bands at 320 k-points) on 4 vCPUs (Intel Xeon), summing to 40 s.", "BoltzTraP2, band interpolation and Boltzmann transport (4 atoms, 2 bands, 592 irreducible k-points): 8 s on 4 vCPUs (AMD EPYC).", "Together these used 3.2 vCPU-minutes."]}}